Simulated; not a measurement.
{"formula": "NiFeO(PO4)", "space_group": "Pnma", "property": "Raman spectrum", "method": {"name": "harmonic modes at Γ, from force constants by displacements in r²SCAN+U, and Raman tensors by perturbation theory in PBEsol, with Placzek's formula for a powder's areas at 532 nm and 300 K, off resonance", "program": "The DFT code, with our own scripts for the modes, their symmetries and their areas", "known_error": "In our tests on 11 magnets with a gap, ten of them with a U, half of 62 measured Raman lines were met within 1.2%, and nine in ten within 3.8%."}, "notes": ["Strongest means of largest area. Widths aren't calculated, and a narrow line may stand taller.", "At third order the DFT code takes a magnet only in a GGA without a U, whose gap is usually far too narrow, and the response may then be several times too large. So the lines' areas, the permittivity and any longitudinal frequency are unsettled, and nothing that rests on them counts as a value.", "Only a few kinds of bond are examined in naming a mode's motion, so it may also stretch others.", "Scattering by magnons is left out.", "The remaining notes are on the crystal's structure and ground state.", "In our tests on oxides, the gap in r²SCAN with a U missed measured ones by 0.5 eV on average, and was about as often too wide as too narrow.", "r²SCAN+U can choose the wrong magnetic order, or give one to a crystal that really has none."], "caution": "Some of these results are doubtful; see the notes after them.", "structure": {"cell": {"a": 7.203, "b": 6.402, "c": 7.507}, "sites": [["Ni", "4a", 0, 0, 0], ["Fe", "4c", 0.1426, 0.25, 0.2924], ["P", "4c", 0.3699, 0.25, 0.8567], ["O", "4c", 0.0421, 0.25, 0.5268], ["O", "4c", 0.1923, 0.25, 0.9725], ["O", "4c", 0.3976, 0.25, 0.3535], ["O", "8d", 0.1327, 0.5568, 0.235]], "relaxed_in": "r²SCAN+U (U = 2.4 eV on Ni and 2.5 eV on Fe)", "starting_structure": "a measured one from the Crystallography Open Database"}, "values": {"lines_allowed_by_symmetry": 42, "strongest_line_cm-1": null, "strongest_line_percent_of_area": null, "strongest_line_efficiency_1e-9_per_cm_per_sr": null, "total_efficiency_1e-9_per_cm_per_sr": null, "lines": [{"frequency_cm-1": 112, "symmetry": "Ag", "area_percent_of_strongest": null, "kinetic_energy_and_motion": "Fe 42%, O 38%, P 20%"}, {"frequency_cm-1": 116, "symmetry": "B3g", "area_percent_of_strongest": null, "kinetic_energy_and_motion": "O 92%; turns PO₄ groups"}, {"frequency_cm-1": 124, "symmetry": "B2g", "area_percent_of_strongest": null, "kinetic_energy_and_motion": "O 57%, Fe 39%"}, {"frequency_cm-1": 147, "symmetry": "B1g", "area_percent_of_strongest": null, "kinetic_energy_and_motion": "Fe 56%, O 35%"}, {"frequency_cm-1": 157, "symmetry": "B1g", "area_percent_of_strongest": null, "kinetic_energy_and_motion": "O 88%; turns PO₄ groups"}, {"frequency_cm-1": 160, "symmetry": "B3g", "area_percent_of_strongest": null, "kinetic_energy_and_motion": "Fe 61%, O 26%"}, {"frequency_cm-1": 178, "symmetry": "Ag", "area_percent_of_strongest": null, "kinetic_energy_and_motion": "Fe 78%, O 19%"}, {"frequency_cm-1": 199, "symmetry": "Ag", "area_percent_of_strongest": null, "kinetic_energy_and_motion": "O 54%, Fe 35%"}, {"frequency_cm-1": 199, "symmetry": "B2g", "area_percent_of_strongest": null, "kinetic_energy_and_motion": "O 71%, P 23%; shifts PO₄ groups"}, {"frequency_cm-1": 249, "symmetry": "B2g", "area_percent_of_strongest": null, "kinetic_energy_and_motion": "O 69%, P 23%; shifts PO₄ groups"}, {"frequency_cm-1": 256, "symmetry": "Ag", "area_percent_of_strongest": null, "kinetic_energy_and_motion": "O 80%, P 16%"}, {"frequency_cm-1": 269, "symmetry": "B3g", "area_percent_of_strongest": null, "kinetic_energy_and_motion": "O 89%; turns PO₄ groups"}, {"frequency_cm-1": 290, "symmetry": "B2g", "area_percent_of_strongest": null, "kinetic_energy_and_motion": "Fe 78%, O 22%"}, {"frequency_cm-1": 297, "symmetry": "B1g", "area_percent_of_strongest": null, "kinetic_energy_and_motion": "O 79%, Fe 17%"}, {"frequency_cm-1": 301, "symmetry": "Ag", "area_percent_of_strongest": null, "kinetic_energy_and_motion": "O 70%, Fe 21%"}, {"frequency_cm-1": 308, "symmetry": "B2g", "area_percent_of_strongest": null, "kinetic_energy_and_motion": "O 47%, Fe 45%"}, {"frequency_cm-1": 359, "symmetry": "B3g", "area_percent_of_strongest": null, "kinetic_energy_and_motion": "O 98%"}, {"frequency_cm-1": 360, "symmetry": "Ag", "area_percent_of_strongest": null, "kinetic_energy_and_motion": "O 92%"}, {"frequency_cm-1": 387, "symmetry": "B2g", "area_percent_of_strongest": null, "kinetic_energy_and_motion": "O 91%"}, {"frequency_cm-1": 392, "symmetry": "B3g", "area_percent_of_strongest": null, "kinetic_energy_and_motion": "O 70%, Fe 25%; stretches Fe–O"}, {"frequency_cm-1": 396, "symmetry": "B1g", "area_percent_of_strongest": null, "kinetic_energy_and_motion": "O 97%; bends PO₄ groups"}, {"frequency_cm-1": 409, "symmetry": "B1g", "area_percent_of_strongest": null, "kinetic_energy_and_motion": "O 77%, Fe 20%; stretches Fe–O"}, {"frequency_cm-1": 418, "symmetry": "B1g", "area_percent_of_strongest": null, "kinetic_energy_and_motion": "O 91%"}, {"frequency_cm-1": 448, "symmetry": "Ag", "area_percent_of_strongest": null, "kinetic_energy_and_motion": "O 94%; bends PO₄ groups"}, {"frequency_cm-1": 457, "symmetry": "B3g", "area_percent_of_strongest": null, "kinetic_energy_and_motion": "O 93%"}, {"frequency_cm-1": 465, "symmetry": "B2g", "area_percent_of_strongest": null, "kinetic_energy_and_motion": "O 85%; bends PO₄ groups"}, {"frequency_cm-1": 542, "symmetry": "Ag", "area_percent_of_strongest": null, "kinetic_energy_and_motion": "O 82%; stretches Fe–O"}, {"frequency_cm-1": 585, "symmetry": "Ag", "area_percent_of_strongest": null, "kinetic_energy_and_motion": "O 67%, P 27%; bends PO₄ groups"}, {"frequency_cm-1": 589, "symmetry": "B1g", "area_percent_of_strongest": null, "kinetic_energy_and_motion": "O 72%, P 25%; bends PO₄ groups"}, {"frequency_cm-1": 591, "symmetry": "B3g", "area_percent_of_strongest": null, "kinetic_energy_and_motion": "O 71%, P 28%; bends PO₄ groups"}, {"frequency_cm-1": 595, "symmetry": "B2g", "area_percent_of_strongest": null, "kinetic_energy_and_motion": "O 89%; stretches Fe–O"}, {"frequency_cm-1": 608, "symmetry": "B2g", "area_percent_of_strongest": null, "kinetic_energy_and_motion": "O 67%, P 27%; bends PO₄ groups"}, {"frequency_cm-1": 624, "symmetry": "Ag", "area_percent_of_strongest": null, "kinetic_energy_and_motion": "O 80%, P 19%; bends PO₄ groups"}, {"frequency_cm-1": 643, "symmetry": "B2g", "area_percent_of_strongest": null, "kinetic_energy_and_motion": "O 80%, P 16%; bends PO₄ groups"}, {"frequency_cm-1": 987, "symmetry": "Ag", "area_percent_of_strongest": null, "kinetic_energy_and_motion": "O 69%, P 31%; stretches P–O antisymmetrically"}, {"frequency_cm-1": 988, "symmetry": "B2g", "area_percent_of_strongest": null, "kinetic_energy_and_motion": "O 92%; stretches P–O"}, {"frequency_cm-1": 1015, "symmetry": "Ag", "area_percent_of_strongest": null, "kinetic_energy_and_motion": "O 87%; stretches P–O"}, {"frequency_cm-1": 1024, "symmetry": "B3g", "area_percent_of_strongest": null, "kinetic_energy_and_motion": "O 61%, P 39%; stretches P–O antisymmetrically"}, {"frequency_cm-1": 1033, "symmetry": "B1g", "area_percent_of_strongest": null, "kinetic_energy_and_motion": "O 60%, P 40%; stretches P–O antisymmetrically"}, {"frequency_cm-1": 1075, "symmetry": "B2g", "area_percent_of_strongest": null, "kinetic_energy_and_motion": "O 63%, P 36%; stretches P–O antisymmetrically"}, {"frequency_cm-1": 1082, "symmetry": "Ag", "area_percent_of_strongest": null, "kinetic_energy_and_motion": "O 68%, P 32%; stretches P–O antisymmetrically"}, {"frequency_cm-1": 1089, "symmetry": "B2g", "area_percent_of_strongest": null, "kinetic_energy_and_motion": "O 66%, P 34%; stretches P–O antisymmetrically"}], "optical_modes_by_where_symmetry_allows_them": {"Raman": "13Ag + 8B1g + 13B2g + 8B3g", "infrared": "15B1u + 10B2u + 15B3u", "neither Raman nor infrared": "11Au"}, "mean_electronic_permittivity_in_PBEsol": null}, "ground_state": {"method": "r²SCAN+U", "program": "dft", "energy_above_hull_meV_per_atom": 0, "magnetic_order": "antiferromagnetic"}, "notes_on_the_results": {"notes": ["By the unsettled areas, the line of largest area, at 1082 cm⁻¹ and of symmetry Ag, has an efficiency of 5877 × 10⁻⁹ per cm and steradian, and 15% of the area of all the lines. Together, they have 40473 × 10⁻⁹ per cm and steradian.", "The line at 178 cm⁻¹ is 90% as strong as the strongest, so a small error could make them change places.", "In the vibration at 1082 cm⁻¹, with the largest move of an atom taken as 0.1 Å, the first-order changes of length include −0.03 to +0.15 Å for P–O (1.52 to 1.55 Å long, and changing most at 1.52) and −0.09 to +0.01 Å for Fe–O (1.89 to 2.08 Å long, and changing most at 1.90).", "For the three strongest lines by the unsettled areas, the sites with at least 15% of the kinetic energy are: O1 (66%) and P (32%) in the Ag line at 1082 cm⁻¹; Fe (78%) in the Ag line at 178 cm⁻¹; O4 (38%), Fe (21%) and O3 (18%) in the Ag line at 301 cm⁻¹. An element's sites are numbered in the structure's order.", "The Raman tensors hadn't quite settled with the k-points and the real-space grids. The DFT code bounds their error by 20% of the largest entry, and a strength goes as their square.", "With a least direct gap of only 0.52 eV in PBEsol, the Raman strengths are rough, and in our test a gap of 1.2 eV gave ZnO the wrong strongest line. They grow fast as a gap narrows, so any error in the gap shows in them, and a laser of 2.33 eV that is near the real gap, or above it, gives other strengths, by resonance.", "A separate calculation of its harmonic spectrum, by frozen waves, found no imaginary mode at its own wavevectors."]}, "run_times": {"this_property": ["r²SCAN+U finite-difference Γ-point phonons with their ground state (32 atoms, 48 k-points, spin-polarised): 60 min on 16 vCPUs (AMD EPYC).", "PBEsol single point (32 atoms, 36 k-points, spin-polarised): 44 s on 4 vCPUs (Intel Xeon).", "PBEsol single point (32 atoms, 120 k-points, spin-polarised): 14 s on 16 vCPUs (AMD EPYC).", "PBEsol DFPT Raman tensors and χ⁽²⁾ with their ground state (32 atoms, 48 k-points, 288-point k-mesh for the field's response in a reduced basis, spin-polarised): 97 min on 32 vCPUs (AMD EPYC).", "PBEsol single point with band energies, 3 runs (32 atoms, 120 k-points, spin-polarised): from 17 s (bands at 9 k-points) to 43 s (bands at 129 k-points) on 16 vCPUs (AMD EPYC), summing to 80 s.", "Together these used 68 vCPU-hours."]}}